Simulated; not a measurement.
{"formula": "MgAu3", "space_group": "I4/mmm", "property": "electric field gradients and quadrupole couplings", "method": {"name": "r²SCAN", "program": "dft", "known_error": "These runs use's own PAW data, which differ from the ground state's."}, "notes": ["The gradients are for atoms at rest. Vzz is the tensor's principal value of largest size. A coupling is the size of eQVzz/h, for the isotope's tabulated quadrupole moment Q (Stone, IAEA, INDC(NDS)-0833, 2021). A site's number counts its element's sites in the structure's order.", "Spin–orbit coupling is left out, which can move the gradients at and beside Au. In our tests it moved some heavy elements' by next to nothing, and Bi's in Bi₂Se₃ by over half."], "caution": "Some of these results are doubtful; see the notes after them.", "values": {"sites": {"Mg": {"Vzz_1e21_V_per_m2": 0.1, "asymmetry": 0.0, "isotope": "25Mg", "quadrupole_coupling_size_MHz": 0.459, "highest_NQR_line_MHz": 0.138}, "Au1": {"Vzz_1e21_V_per_m2": -9.22, "asymmetry": 0.16, "Vzz_axis": "at right angles to c", "isotope": "197Au", "quadrupole_coupling_size_MHz": 122, "highest_NQR_line_MHz": 61.2}, "Au2": {"Vzz_1e21_V_per_m2": 3.3, "asymmetry": 0.0, "Vzz_axis": "along c", "isotope": "197Au", "quadrupole_coupling_size_MHz": 43.6, "highest_NQR_line_MHz": 21.8}, "Au3": {"Vzz_1e21_V_per_m2": -10.4, "asymmetry": 0.0, "Vzz_axis": "along c", "isotope": "197Au", "quadrupole_coupling_size_MHz": 138, "highest_NQR_line_MHz": 68.9}}}, "structure": {"cell": {"a": 4.09, "c": 16.51}, "sites": [["Mg", "4e", 0, 0, 0.1276], ["Au", "4c", 0, 0.5, 0], ["Au", "4d", 0, 0.5, 0.25], ["Au", "4e", 0, 0, 0.377]], "relaxed_in": "r²SCAN", "starting_structure": "a calculated one from the Open Quantum Materials Database"}, "ground_state": {"method": "r²SCAN", "program": "dft", "energy_above_hull_meV_per_atom": 5, "magnetic_order": "none"}, "notes_on_the_results": {"notes": ["By Löwdin's projections in the DFT code, Au1's d orbitals hold 9.78 electrons, and dxy + dx²−y² − (dxz + dyz)/2 − dz² is +0.02, with z along the axis of Vzz; Au2's d orbitals hold 9.79 electrons, and dxy + dx²−y² − (dxz + dyz)/2 − dz² is −0.01, with z along the axis of Vzz; Au3's d orbitals hold 9.79 electrons, and dxy + dx²−y² − (dxz + dyz)/2 − dz² is +0.02, with z along the axis of Vzz. These counts move charge from anions to cations, so they compare only between sites with like neighbours, and to about 0.03 electron. A positive imbalance makes Vzz more positive, but uneven p orbitals, which aren't counted, often outweigh it.", "The gradient at Au1, Au2 and Au3 is less sure than the known error says. Those of linear gold(I) were 11 to 38% too small, and those of square-planar gold(III) up to 1.9 mm/s off, most of all where the measured one is near zero.", "At Mg, a coarser mesh of k-points may change the gradient by up to a quarter, or by 0.04 × 10²¹ V/m² where it is small.", "The remaining notes are on the crystal's structure and ground state.", "The crystal lies 5 meV per atom above another structure of this formula, one from the Materials Project in space group Cmcm."]}, "run_times": {"this_property": ["r²SCAN single point with electric field gradients (8 atoms, 3,087 k-points): 78 s on 4 vCPUs (Intel Xeon).", "r²SCAN single point with electric field gradients on a coarser k-mesh as a check (8 atoms, 1,600 k-points): 25 s on 4 vCPUs (Intel Xeon).", "r²SCAN single point (8 atoms, 675 k-points): 26 s on 4 vCPUs (Intel Xeon).", "Together these used 8.6 vCPU-minutes."]}}